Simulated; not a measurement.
{"step": "Mo(NH)F2* → MoF2* + NH*", "face": "β-Mo₂N(001)", "about": "Part of a network of reactions for the thermal atomic layer deposition of Mo2N on itself. The slab was cut from the crystal at rev-vdW-DF2's lattice (a = 4.244, c = 7.987 Å), and is 10.3 Å thick, with its lowest 67% of atoms held and Mo and N outermost. In rev-vdW-DF2 it had the lowest surface energy of 12 endings with the film's own formula, of 8 low-index faces that aren't polar, each in its smallest cell. In rev-vdW-DF2's tests of this slab with Cl, CO and an adatom, a finer k-mesh than the energies' moved an energy of adsorption by up to 0.03 eV (1.3%), a wider cell (where the site was the same) by 0.01 eV (0.4%), and more held layers by 0.01 eV (0.6%), where the percentages are of those energies' mean size. In rev-vdW-DF2 3.5% of the bulk crystal's phonon modes are imaginary, down to 125i cm⁻¹, so it may distort, though this slab didn't. By that functional's static energies this ending would take up more N wherever the film is stable, so a lone fragment here binds to a face that would probably be partly covered. Vibrations are taken on a rigid slab, so by the reduced mass the stretch of a bond to one of its N, other than H's, can be a quarter or more too low. The film is taken to be this form of the crystal, though it may grow in another, or be amorphous.", "method": "Plane-wave PAW DFT in our DFT code. rev-vdW-DF2 made the structures and vibrations, from starts that learned potentials proposed, and r²SCAN+rVV10, optB88-vdW and RPBE are single points on those structures. optB88-vdW is close kin to rev-vdW-DF2, so their agreement shows little, and RPBE has no dispersion, so it binds large fragments too weakly. A star marks what is adsorbed. Each fragment is alone in its cell on a clean face, where a film that grows is crowded and rough. Energies are electronic, with no zero-point energy unless they say so. The slab is Mo72N36, with its lowest 72 atoms held, in a cell of 1.08 nm² by 27.5 Å, with a dipole correction. Its k-mesh is 2×2 shifted for structures and 3×3 shifted for energies, which are extrapolated from a Gaussian smearing of 0.2 eV. Each energy had a search for lower electronic states. rev-vdW-DF2's also tested for a magnet, and the other methods have spin only where it found one. Wavenumbers are with the slab held still, so by the reduced mass the stretch of a bond to one of its atoms is too low, by up to about half where that atom is much the lighter. Reactants and products are each at their lowest found, and apart, from runs that aren't among those timed here. Atoms count as bonded within 1.22 times the sum of their covalent radii plus 0.1 Å, and hollows of different stacking aren't told apart.", "search": "The learned potential PET-MAD began 18 scans and 40 guesses with the bonds half made, and refined the lowest, which it also tried at 24 other places. Another learned potential climbed from 32 copies of the lowest tops. DFT tried 4 of the lowest paths, and a lower one may exist. Moves between sites and conformers are taken to be faster than the step. One calculator jumped between all these structures, which is the likely cause of any warning on its trajectory's energy.", "known_errors": ["Against 15 barriers of small molecules on Ru, Rh, Ir and NiAl, derived from measurements (three are those of functionals that match molecular beams, one of them RPBE), the mean absolute error was 0.41 eV (46% of the mean size) in rev-vdW-DF2, 0.50 (55%) in r²SCAN+rVV10, 0.35 (39%) in optB88-vdW and 0.16 (18%) in RPBE. On average rev-vdW-DF2 put the 7 from the gas 0.56 eV (77%) too low, the 5 splittings on the surface 0.29 eV (31%) too low and the 3 recombinations 0.28 eV (22%) too high. In rev-vdW-DF2, 29 differences between them of over 0.2 eV (0.87 on average) were 58% off, and 86% had the right sign. So rev-vdW-DF2 missed our pass mark (0.2 eV and 25%, with differences under 50% off and 85% right in sign). RPBE met it. Trends between faces are barely tested. No measured case had a halogen, a precursor or a large ligand, or was on Mo or a silicide.", "In all 26 whole reactions that were checked against tabulated enthalpies (of metal halides, carbonyls and RuO₄), all four methods put the way from the gaseous precursor to the film too far uphill, by a mean 1.6 to 1.9 eV a molecule (47% to 57% of the mean size). Their spread doesn't show this error, and how it's shared among the steps is unknown.", "A random 162 steps were searched again on PET-MAD alone, about three times as hard and from another seed. In rev-vdW-DF2 its top was over 0.1 eV lower (about 14% of a typical barrier) in 24, and that much higher in 11. Only 10 of the lower ones were converged saddles that lead to the products, and those were at most 0.5 eV lower.", "As a test of the program alone, VASP made r²SCAN+rVV10 single points on the same structures for 1099 steps of smaller fragments without spin. Its barriers differed from our DFT code's by a mean 0.004 eV (0.6% of their mean size), and by at most 0.03."], "outcome": "The top is a saddle that was converged on DFT's forces, with a negative curvature along its mode. DFT relaxations from its two sides gave the structures before and after it. Those could stop at 0.05 eV/Å, so either may be a shelf and no true minimum.", "top_above_the_reactants_eV": {"rev-vdW-DF2": 1.24, "r²SCAN+rVV10": 1.28, "optB88-vdW": 1.17, "RPBE": 1.33, "range": "0.16 eV, 13% of their mean size (0.11 eV without RPBE)"}, "reaction_energy_eV": {"rev-vdW-DF2": 0.12, "r²SCAN+rVV10": 0.25, "optB88-vdW": 0.06, "RPBE": 0.41, "range": "0.35 eV, 167% of their mean size (0.19 eV without RPBE)", "signs": "agree"}, "rates": {"about": "By transition-state theory, at kT/h over the highest in free energy of the top and the two sides, with no tunnelling, diffusion or count of equivalent paths. Where two fragments meet, a constant is per site, and is to be multiplied by both coverages. The adsorbate's atoms vibrate harmonically on a rigid slab, with imaginary modes and those under 50 cm⁻¹ raised to that, which understates the entropy of what is loosely bound.", "°C": [200, 300, 400], "forward": {"rev-vdW-DF2_zero_point_change_to_the_top_eV": -0.06, "rev-vdW-DF2_prefactor_over_the_top_at_300_°C_per_s": "1.8e+13", "log10_rate_constant_per_s": {"rev-vdW-DF2": [0.6, 2.9, 4.5], "r²SCAN+rVV10": [0.1, 2.5, 4.1], "optB88-vdW": [1.3, 3.5, 5.0], "RPBE": [-0.3, 2.1, 3.8], "range": [1.6, 1.4, 1.2], "range_without_RPBE": [1.2, 1.0, 0.9]}}, "backward": {"rev-vdW-DF2_zero_point_change_to_the_top_eV": -0.04, "rev-vdW-DF2_prefactor_over_the_top_at_300_°C_per_s": "4.1e+13", "log10_rate_constant_per_s": {"rev-vdW-DF2": [2.1, 4.2, 5.6], "r²SCAN+rVV10": [3.0, 4.9, 6.2], "optB88-vdW": [2.2, 4.2, 5.7], "RPBE": [4.3, 5.9, 7.1], "range": [2.2, 1.7, 1.5], "range_without_RPBE": [0.9, 0.7, 0.6]}}}, "in_rev-vdW-DF2": {"apart": {"Mo(NH)F2*": "Mo to 4 Mo; F to 1 Mo; N to 1 Mo", "MoF2*": "Mo to 4 Mo; F to 1 Mo (×2)", "NH*": "N to 4 Mo"}, "along_the_path": {"before": {"eV_against_the_top_on_the_structures_mesh": -0.4, "parting_Mo1–N4_Å": 2.07, "bonded": "Mo to 4 Mo and 1 N; F to 1 Mo; N to 2 Mo"}, "top": {"eV_against_the_top_on_the_structures_mesh": 0.0, "parting_Mo1–N4_Å": 2.76, "bonded": "Mo to 3 Mo and 1 N; F to 1 Mo; N to 2 Mo"}, "after": {"eV_against_the_top_on_the_structures_mesh": -0.66, "parting_Mo1–N4_Å": 3.7, "bonded": "Mo to 3 Mo and 1 N; F to 1 Mo; N to 4 Mo"}}, "at_the_top": {"bonds_to_the_slab_Å": {"Mo1–N(s)": [2.1], "Mo1–Mo(s)": [2.3, 2.77, 3.17], "F2–Mo(s)": [2.14], "N4–Mo(s)": [2.04, 2.12]}, "own_bonds_Å": {"Mo1–F2": 2.1, "Mo1–F3": 1.89, "N4–H5": 1.03}, "bader_charge_e": -0.99, "bader_charges_e": {"Mo1": 1.22, "F2": -0.71, "F3": -0.65, "N4": -1.21, "H5": 0.36}, "work_function_eV": {"clean": 4.15, "with_it": 4.6}, "d_band_centre_of_the_bonded_atoms_when_clean_eV": -0.3, "largest_move_of_a_slab_atom_Å": 0.31, "wavenumbers_cm-1": "192i 61 78 115 139 200 224 290 318 390 457 537 616 736 3363", "structure_Å": "Mo1 0.00 0.00 1.58; F2 -0.80 -1.93 1.83; F3 0.18 1.09 3.11; N4 2.57 -0.91 1.12; H5 3.15 -0.92 1.96; Mo(s) -1.12 0.82 -0.25; N(s) 0.42 -0.85 -0.30; Mo(s) -1.21 -2.30 -0.23; Mo(s) 2.02 0.68 -0.18; Mo(s) 2.00 -2.21 -0.36"}}, "run_times": ["a search for a fragment's poses with the learned potential PET-MAD (113 atoms): 495 s on 16 vCPUs (AMD EPYC).", "a search for a step's saddles with the learned potential PET-MAD (113 atoms): 1,603 s on 16 vCPUs (Intel Xeon).", "rev-vdW-DF2 search for a saddle and its ends in our DFT code, with the learned potential PET-MAD choosing the steps, 2 runs (113 atoms): 577 to 10,582 s each on 16 vCPUs (AMD EPYC, Intel Xeon).", "rev-vdW-DF2 relaxation of a slab in our DFT code (108 atoms): 56 s on 16 vCPUs (AMD EPYC).", "rev-vdW-DF2 single point on a slab in our DFT code, with a search for lower electronic states, 3 runs (108 to 113 atoms): 31 to 1,487 s each on 16 vCPUs (AMD EPYC, Intel Xeon).", "r²SCAN+rVV10 single point on a slab in our DFT code, with a search for lower electronic states, 2 runs (108 to 113 atoms): 227 to 513 s each on 16 vCPUs (AMD EPYC).", "optB88-vdW single point on a slab in our DFT code, with a search for lower electronic states, 2 runs (108 to 113 atoms): 95 to 104 s each on 16 vCPUs (AMD EPYC, Intel Xeon).", "RPBE single point on a slab in our DFT code, with a search for lower electronic states, 2 runs (108 to 113 atoms): 96 to 122 s each on 16 vCPUs (AMD EPYC, Intel Xeon).", "searches for saddles and their ends with a learned potential, and not DFT (113 atoms): 29 s on one shared H100.", "rev-vdW-DF2 force constants of an adsorbate by finite differences in our DFT code (113 atoms): 477 s on 16 vCPUs (AMD EPYC)."]}